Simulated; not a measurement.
{"material": "PbZrO₃/SrZrO₃ on SrZrO₃(001)", "family": "junctions of perovskite oxides", "design": {"substrate": "SrZrO3", "face": "001", "first": "PbZrO3", "second": "SrZrO3"}, "junction": "PbZrO₃/SrZrO₃ on SrZrO₃(001)", "structure": "perovskite", "substrate": "SrZrO₃", "face": "(001)", "method": {"program": "dft", "version": "0.2.0 for most permittivities and relaxations of superlattices", "settings": "PAW at 520 eV. Each layer is relaxed in r²SCAN as a strained bulk crystal. Its band edges are those of a dielectric-dependent hybrid, which is PBE0 with its share of exact exchange set once to the inverse of the layer's electronic permittivity in r²SCAN. r²SCAN adds the shifts from a finer k-mesh and from spin–orbit coupling. The potentials at the atoms of an r²SCAN superlattice line up the two layers, whose middles are held while the interfaces relax, and the barriers are the mean of its two interfaces'."}, "check_against_measurements": {"summary": "The barrier for holes was compared with five measured junctions (Schafranek et al., 2011; Treske et al., 2015; Baniecki et al., 2017; Kim et al., 2019; Hoffmann et al., 2026), which are too few for a verdict. Two of the five are photoemission values that their authors think 0.3 and 0.4 eV too small, and two more junctions were left out since laboratories disagree. Its mean error was 0.58 eV in a value, more than the measured values' mean size of 0.34 eV, and 0.43 eV in a change between two junctions, which beats predicting no change (0.73 eV) only through one of the five. Two barriers calculated as 1.1 eV were measured as 0.16 and 0.30 eV, and one calculated as −0.54 eV as 0.15 eV. HSE06, which hadn't been chosen beforehand, did better on the same five, with 0.37 eV in a value and 0.16 eV in a change. The barrier for electrons did worse than predicting no change, with a mean error of 1.2 eV on six junctions, whose values were derived from valence offsets and gaps, or from tunnelling fits that their authors call underestimates (Kim et al., 2017 and 2019; Cho et al., 2021). Alloys and the gaps are unchecked.", "properties": {"barrier for holes": {"bar": "missed, with too few cases, an error in a change of 0.43 eV, against a bar of 0.35 and 0.73 for predicting no change, and an error in a value of 0.58 eV, against a bar of 0.17", "least_change_taken_as_resolved": "0.75 eV"}}, "failed": {"barrier for electrons": "an error in a change of 0.83 eV, against a bar of 0.13 and 0.27 for predicting no change"}}, "warnings": "An alloy is one small ordered cell, the interfaces are undoped, and the atoms don't vibrate. Whether a layer could be grown, or would relax its strain, separate or take another structure, is untested. Each bulk layer keeps a centre of inversion, so a ferroelectric is calculated unpolarised. The superlattice's free planes can polarise. In five junctions with a titanate, barring their moves in the plane changed the r²SCAN line-up by up to 0.05 eV. Relaxed in the DFT code's r²SCAN, eleven alloys' lattice constants lay from 0.1% below to 0.8% above the interpolated ones, so an alloy's strains can be out by that much. Two B cations in equal amounts are in rock-salt order, whose gap may be far from a random alloy's. The layers share an AO plane at one interface and a BO₂ plane at the other, and the barriers are the mean of the two. Those planes leave no charge even where the cations' valences differ, so any electron gas is left out.", "definitions": "The barrier for electrons is the second layer's conduction edge less the first's, and that for holes is the first's valence edge less the second's. Of the four methods, the last is the result, and the only one that the check against measurements speaks of. The substrate only sets the lattice in the plane. Strain is positive under tension, against a lattice that in an alloy is interpolated linearly between calculated ones.", "barriers_from_the_first_layer_into_the_second_eV": {"r²SCAN": {"electrons": 0.32, "holes": 0.698}, "HSE06": {"electrons": 0.465, "holes": 0.983}, "dielectric-dependent hybrid": {"electrons": 0.661, "holes": 1.292}, "that hybrid with spin–orbit coupling": {"electrons": 1.035, "holes": 1.284}}, "calculated_alignment": "straddling (type I)", "layers": [{"material": "PbZrO₃", "is_an_ordered_model_of_an_alloy": false, "strains_along_the_cell_vectors_in_the_plane_percent": [-0.58, -0.58], "principal_strains_in_the_plane_percent": [-0.58, -0.58], "strain_along_the_growth_percent": 0.5, "mean_bonds_A": {"Zr–O": 2.104}, "mean_B_O_B_angles_degrees": {"in the plane": 156.5, "across the plane": 158.4}, "electronic_permittivity_r2scan": 5.93, "share_of_exact_exchange": 0.169, "orbitals_of_the_edges_r2scan": {"valence": {"O 2p": 0.764, "Pb 6s": 0.228}, "conduction": {"O 2s": 0.106, "O 2p": 0.042, "Zr 4s": 0.008, "Zr 5s": 0.011, "Zr 4d": 0.36, "Pb 6p": 0.474}}, "gap_eV": {"r²SCAN": 3.265, "HSE06": 3.854, "dielectric-dependent hybrid": 3.978, "that hybrid with spin–orbit coupling": 3.606}, "structure_before_relaxing_A": {"symbols": ["O", "O", "O", "O", "O", "O", "O", "O", "O", "O", "O", "O", "Zr", "Zr", "Zr", "Zr", "Pb", "Pb", "Pb", "Pb"], "cell": [[5.812, 0.0, 0.0], [0.0, 5.812, 0.0], [0.0, 0.0, 8.295983]], "positions": [[1.3077, 1.5983, -0.207412], [4.2137, 1.3077, 0.207412], [1.5983, 4.5043, -0.207412], [4.5043, 4.2137, 0.207412], [0.290583, 0.0, 2.073996], [2.615417, 2.906, 2.073996], [1.3077, 1.5983, 4.355404], [4.2137, 1.3077, 3.94058], [1.5983, 4.5043, 4.355404], [4.5043, 4.2137, 3.94058], [-0.290583, 0.0, 6.221987], [3.196583, 2.906, 6.221987], [0.0, 0.0, 0.0], [2.906, 2.906, 0.0], [0.0, 0.0, 4.147992], [2.906, 2.906, 4.147992], [2.906, 0.0, 2.073996], [0.0, 2.906, 2.073996], [2.906, 0.0, 6.221987], [0.0, 2.906, 6.221987]]}, "structure_after_relaxing_A": {"symbols": ["O", "O", "O", "O", "O", "O", "O", "O", "O", "O", "O", "O", "Zr", "Zr", "Zr", "Zr", "Pb", "Pb", "Pb", "Pb"], "cell": [[5.812, 0.0, 0.0], [0.0, 5.812, 0.0], [0.0, 0.0, 8.308534]], "positions": [[1.228185, 1.675968, 8.020497], [4.134185, 1.230032, 0.288037], [1.677815, 4.581968, 8.020497], [4.583815, 4.136032, 0.288037], [0.392019, 0.052342, 2.077133], [2.513981, 2.958342, 2.077133], [1.228185, 1.675968, 4.442304], [4.134185, 1.230032, 3.86623], [1.677815, 4.581968, 4.442304], [4.583815, 4.136032, 3.86623], [5.419981, -0.052342, 6.2314], [3.298019, 2.853658, 6.2314], [0.0, -0.0, 0.0], [2.906, 2.906, 0.0], [0.0, -0.0, 4.154267], [2.906, 2.906, 4.154267], [2.92498, -0.089676, 2.077133], [-0.01898, 2.816324, 2.077133], [2.88702, 0.089676, 6.2314], [0.01898, 2.995676, 6.2314]]}}, {"material": "SrZrO₃", "is_an_ordered_model_of_an_alloy": false, "strains_along_the_cell_vectors_in_the_plane_percent": [0.0, 0.0], "principal_strains_in_the_plane_percent": [0.0, 0.0], "strain_along_the_growth_percent": -0.1, "mean_bonds_A": {"Zr–O": 2.1}, "mean_B_O_B_angles_degrees": {"in the plane": 156.2, "across the plane": 155.5}, "electronic_permittivity_r2scan": 4.25, "share_of_exact_exchange": 0.236, "orbitals_of_the_edges_r2scan": {"valence": {"O 2p": 0.979, "Sr 5s": 0.009}, "conduction": {"O 2p": 0.024, "Zr 4d": 0.976}}, "gap_eV": {"r²SCAN": 4.283, "HSE06": 5.302, "dielectric-dependent hybrid": 5.932, "that hybrid with spin–orbit coupling": 5.925}, "structure_before_relaxing_A": {"symbols": ["O", "O", "O", "O", "O", "O", "O", "O", "O", "O", "O", "O", "Zr", "Zr", "Zr", "Zr", "Sr", "Sr", "Sr", "Sr"], "cell": [[5.812, 0.0, 0.0], [0.0, 5.812, 0.0], [0.0, 0.0, 8.22]], "positions": [[1.3077, 1.5983, -0.205485], [4.2137, 1.3077, 0.205485], [1.5983, 4.5043, -0.205485], [4.5043, 4.2137, 0.205485], [0.290621, 0.0, 2.055], [2.615379, 2.906, 2.055], [1.3077, 1.5983, 4.315485], [4.2137, 1.3077, 3.904515], [1.5983, 4.5043, 4.315485], [4.5043, 4.2137, 3.904515], [-0.290621, 0.0, 6.165], [3.196621, 2.906, 6.165], [0.0, 0.0, 0.0], [2.906, 2.906, 0.0], [0.0, 0.0, 4.11], [2.906, 2.906, 4.11], [2.906, 0.0, 2.055], [0.0, 2.906, 2.055], [2.906, 0.0, 6.165], [0.0, 2.906, 6.165]]}, "structure_after_relaxing_A": {"symbols": ["O", "O", "O", "O", "O", "O", "O", "O", "O", "O", "O", "O", "Zr", "Zr", "Zr", "Zr", "Sr", "Sr", "Sr", "Sr"], "cell": [[5.812, 0.0, 0.0], [0.0, 5.812, 0.0], [0.0, 0.0, 8.211578]], "positions": [[1.249176, 1.657868, 7.889033], [4.155176, 1.248132, 0.322545], [1.656824, 4.563868, 7.889033], [4.562824, 4.154132, 0.322545], [0.433001, 0.10454, 2.052894], [2.472999, 3.01054, 2.052894], [1.249176, 1.657868, 4.428333], [4.155176, 1.248132, 3.783244], [1.656824, 4.563868, 4.428333], [4.562824, 4.154132, 3.783244], [5.378999, -0.10454, 6.158683], [3.339001, 2.80146, 6.158683], [0.0, 0.0, 0.0], [2.906, 2.906, 0.0], [0.0, 0.0, 4.105789], [2.906, 2.906, 4.105789], [2.941757, -0.168638, 2.052894], [-0.035757, 2.737362, 2.052894], [2.870243, 0.168638, 6.158683], [0.035757, 3.074638, 6.158683]]}}], "superlattice": {"thicknesses_A": {"PbZrO₃": 22.8, "SrZrO₃": 26.7}, "atoms_held": [1, 3, 6, 8, 11, 14, 17, 20, 23, 26, 29, 31, 34, 36, 39, 42, 45, 48, 51, 53, 56, 59, 63, 66, 70, 73, 76, 79, 82, 85, 89, 92, 95, 98, 102, 105, 108, 111, 115, 118], "structure_before_relaxing_A": {"symbols": ["O", "O", "O", "O", "O", "O", "O", "O", "O", "O", "O", "O", "O", "O", "O", "O", "O", "O", "O", "O", "O", "O", "O", "O", "O", "O", "O", "O", "O", "O", "O", "O", "O", "Zr", "Zr", "Zr", "Zr", "Zr", "Zr", "Zr", "Zr", "Zr", "Zr", "Zr", "Pb", "Pb", "Pb", "Pb", "Pb", "Pb", "Pb", "Pb", "Pb", "Pb", "Pb", "O", "O", "O", "O", "O", "O", "O", "O", "O", "O", "O", "O", "O", "O", "O", "O", "O", "O", "O", "O", "O", "O", "O", "O", "O", "O", "O", "O", "O", "O", "O", "O", "O", "O", "O", "O", "O", "O", "O", "Zr", "Zr", "Zr", "Zr", "Zr", "Zr", "Zr", "Zr", "Zr", "Zr", "Zr", "Zr", "Zr", "Sr", "Sr", "Sr", "Sr", "Sr", "Sr", "Sr", "Sr", "Sr", "Sr", "Sr", "Sr", "Sr"], "cell": [[5.812, 0.0, 0.0], [0.0, 5.812, 0.0], [0.0, 0.0, 49.536097]], "positions": [[1.228185, 1.675968, 49.24806], [1.228185, 1.675968, 8.020497], [1.228185, 1.675968, 16.329031], [4.134185, 1.230032, 8.596571], [4.134185, 1.230032, 16.905105], [1.677815, 4.581968, 49.24806], [1.677815, 4.581968, 8.020497], [1.677815, 4.581968, 16.329031], [4.583815, 4.136032, 8.596571], [4.583815, 4.136032, 16.905105], [0.392019, 0.052342, 2.077133], [0.392019, 0.052342, 10.385667], [0.392019, 0.052342, 18.694201], [2.513981, 2.958342, 2.077133], [2.513981, 2.958342, 10.385667], [2.513981, 2.958342, 18.694201], [1.228185, 1.675968, 4.442304], [1.228185, 1.675968, 12.750838], [1.228185, 1.675968, 21.059372], [4.134185, 1.230032, 3.86623], [4.134185, 1.230032, 12.174764], [4.134185, 1.230032, 20.483298], [1.677815, 4.581968, 4.442304], [1.677815, 4.581968, 12.750838], [1.677815, 4.581968, 21.059372], [4.583815, 4.136032, 3.86623], [4.583815, 4.136032, 12.174764], [4.583815, 4.136032, 20.483298], [5.419981, 5.759658, 6.2314], [5.419981, 5.759658, 14.539934], [3.298019, 2.853658, 6.2314], [3.298019, 2.853658, 14.539934], [3.298019, 2.853658, 22.848468], [0.0, 0.0, 0.0], [0.0, 0.0, 8.308534], [0.0, 0.0, 16.617068], [2.906, 2.906, 8.308534], [2.906, 2.906, 16.617068], [0.0, 0.0, 4.154267], [0.0, 0.0, 12.462801], [0.0, 0.0, 20.771335], [2.906, 2.906, 4.154267], [2.906, 2.906, 12.462801], [2.906, 2.906, 20.771335], [2.92498, 5.722324, 2.077133], [2.92498, 5.722324, 10.385667], [2.92498, 5.722324, 18.694201], [5.79302, 2.816324, 2.077133], [5.79302, 2.816324, 10.385667], [5.79302, 2.816324, 18.694201], [2.88702, 0.089676, 6.2314], [2.88702, 0.089676, 14.539934], [0.01898, 2.995676, 6.2314], [0.01898, 2.995676, 14.539934], [0.01898, 2.995676, 22.848468], [1.249176, 1.657868, 24.578818], [1.249176, 1.657868, 32.790396], [1.249176, 1.657868, 41.001974], [4.155176, 1.248132, 25.223908], [4.155176, 1.248132, 33.435486], [4.155176, 1.248132, 41.647064], [4.155176, 1.248132, 0.322545], [1.656824, 4.563868, 24.578818], [1.656824, 4.563868, 32.790396], [1.656824, 4.563868, 41.001974], [4.562824, 4.154132, 25.223908], [4.562824, 4.154132, 33.435486], [4.562824, 4.154132, 41.647064], [4.562824, 4.154132, 0.322545], [0.433001, 0.10454, 26.954257], [0.433001, 0.10454, 35.165835], [0.433001, 0.10454, 43.377413], [2.472999, 3.01054, 26.954257], [2.472999, 3.01054, 35.165835], [2.472999, 3.01054, 43.377413], [1.249176, 1.657868, 29.329696], [1.249176, 1.657868, 37.541274], [1.249176, 1.657868, 45.752852], [4.155176, 1.248132, 28.684607], [4.155176, 1.248132, 36.896185], [4.155176, 1.248132, 45.107763], [1.656824, 4.563868, 29.329696], [1.656824, 4.563868, 37.541274], [1.656824, 4.563868, 45.752852], [4.562824, 4.154132, 28.684607], [4.562824, 4.154132, 36.896185], [4.562824, 4.154132, 45.107763], [5.378999, 5.70746, 22.848468], [5.378999, 5.70746, 31.060046], [5.378999, 5.70746, 39.271624], [5.378999, 5.70746, 47.483202], [3.339001, 2.80146, 31.060046], [3.339001, 2.80146, 39.271624], [3.339001, 2.80146, 47.483202], [0.0, 0.0, 24.901363], [0.0, 0.0, 33.112941], [0.0, 0.0, 41.324519], [2.906, 2.906, 24.901363], [2.906, 2.906, 33.112941], [2.906, 2.906, 41.324519], [2.906, 2.906, 0.0], [0.0, 0.0, 29.007152], [0.0, 0.0, 37.21873], [0.0, 0.0, 45.430308], [2.906, 2.906, 29.007152], [2.906, 2.906, 37.21873], [2.906, 2.906, 45.430308], [2.941757, 5.643362, 26.954257], [2.941757, 5.643362, 35.165835], [2.941757, 5.643362, 43.377413], [5.776243, 2.737362, 26.954257], [5.776243, 2.737362, 35.165835], [5.776243, 2.737362, 43.377413], [2.870243, 0.168638, 22.848468], [2.870243, 0.168638, 31.060046], [2.870243, 0.168638, 39.271624], [2.870243, 0.168638, 47.483202], [0.035757, 3.074638, 31.060046], [0.035757, 3.074638, 39.271624], [0.035757, 3.074638, 47.483202]]}, "structure_after_relaxing_A": {"symbols": ["O", "O", "O", "O", "O", "O", "O", "O", "O", "O", "O", "O", "O", "O", "O", "O", "O", "O", "O", "O", "O", "O", "O", "O", "O", "O", "O", "O", "O", "O", "O", "O", "O", "Zr", "Zr", "Zr", "Zr", "Zr", "Zr", "Zr", "Zr", "Zr", "Zr", "Zr", "Pb", "Pb", "Pb", "Pb", "Pb", "Pb", "Pb", "Pb", "Pb", "Pb", "Pb", "O", "O", "O", "O", "O", "O", "O", "O", "O", "O", "O", "O", "O", "O", "O", "O", "O", "O", "O", "O", "O", "O", "O", "O", "O", "O", "O", "O", "O", "O", "O", "O", "O", "O", "O", "O", "O", "O", "O", "Zr", "Zr", "Zr", "Zr", "Zr", "Zr", "Zr", "Zr", "Zr", "Zr", "Zr", "Zr", "Zr", "Sr", "Sr", "Sr", "Sr", "Sr", "Sr", "Sr", "Sr", "Sr", "Sr", "Sr", "Sr", "Sr"], "cell": [[5.812, 0.0, 0.0], [0.0, 5.812, 0.0], [0.0, 0.0, 49.536097]], "positions": [[1.291685, 1.60165, 49.168868], [1.228185, 1.675968, 8.020497], [1.228674, 1.673417, 16.319837], [4.134185, 1.230032, 8.596571], [4.14064, 1.234212, 16.890718], [1.613707, 4.507618, 49.168971], [1.677815, 4.581968, 8.020497], [1.666939, 4.57048, 16.340103], [4.583815, 4.136032, 8.596571], [4.588907, 4.131123, 16.894558], [0.283791, -0.16342, 2.072978], [0.392019, 0.052342, 10.385667], [0.360091, 0.147764, 18.696444], [2.621526, 2.742198, 2.072957], [2.513981, 2.958342, 10.385667], [2.514879, 2.78591, 18.690866], [1.299201, 1.595561, 4.457947], [1.228185, 1.675968, 12.750838], [1.272474, 1.636179, 21.094749], [4.13576, 1.214746, 3.920923], [4.134185, 1.230032, 12.174764], [4.136606, 1.22833, 20.509403], [1.605941, 4.501457, 4.457968], [1.677815, 4.581968, 12.750838], [1.685058, 4.584785, 21.060518], [4.581342, 4.120861, 3.920742], [4.583815, 4.136032, 12.174764], [4.576301, 4.14609, 20.504044], [5.411286, 5.706026, 6.236491], [5.419981, 5.759658, 14.539934], [3.306277, 2.800173, 6.236405], [3.298019, 2.853658, 14.539934], [3.275557, 2.786793, 22.833064], [0.006441, 0.053488, -0.029782], [0.0, 0.0, 8.308534], [0.002596, -0.009597, 16.612041], [2.906, 2.906, 8.308534], [2.912006, 2.929959, 16.613723], [0.003991, 0.049344, 4.169084], [0.0, 0.0, 12.462801], [0.007087, -0.040937, 20.778835], [2.901263, 2.955302, 4.169061], [2.906, 2.906, 12.462801], [2.911894, 2.945372, 20.770761], [2.955737, 6.065757, 2.072568], [2.92498, 5.722324, 10.385667], [2.945927, 5.909188, 18.713136], [5.76164, 3.159952, 2.072601], [5.79302, 2.816324, 10.385667], [5.81783, 2.742224, 18.673831], [2.892496, 0.172821, 6.228791], [2.88702, 0.089676, 14.539934], [0.013149, 3.078775, 6.228727], [0.01898, 2.995676, 14.539934], [0.035376, 2.778236, 22.835614], [1.259644, 1.669707, 24.624503], [1.249176, 1.657868, 32.790396], [1.249661, 1.658643, 40.999175], [4.180436, 1.28037, 25.229818], [4.155176, 1.248132, 33.435486], [4.155579, 1.249903, 41.644779], [4.11019, 1.187044, 0.200283], [1.717295, 4.62567, 24.634725], [1.656824, 4.563868, 32.790396], [1.656279, 4.564663, 40.999184], [4.547759, 4.19059, 25.261261], [4.562824, 4.154132, 33.435486], [4.562322, 4.155907, 41.644773], [4.607174, 4.093105, 0.200384], [0.42968, 0.117681, 26.954395], [0.433001, 0.10454, 35.165835], [0.433589, 0.106795, 43.371441], [2.474465, 3.003341, 26.957586], [2.472999, 3.01054, 35.165835], [2.472185, 3.012783, 43.371414], [1.251285, 1.657516, 29.33065], [1.249176, 1.657868, 37.541274], [1.245691, 1.664214, 45.738911], [4.158024, 1.249578, 28.691524], [4.155176, 1.248132, 36.896185], [4.152791, 1.248863, 45.103881], [1.659525, 4.56587, 29.329712], [1.656824, 4.563868, 37.541274], [1.659901, 4.570193, 45.738898], [4.567338, 4.15198, 28.685679], [4.562824, 4.154132, 36.896185], [4.564834, 4.154859, 45.103851], [5.416259, 5.933572, 22.839371], [5.37962, 5.707078, 31.060788], [5.378999, 5.70746, 39.271624], [5.387779, 5.706288, 47.472618], [3.339334, 2.80276, 31.061644], [3.339001, 2.80146, 39.271624], [3.329737, 2.800321, 47.472641], [0.009188, -0.043797, 24.90865], [0.0, 0.0, 33.112941], [-0.000406, 0.001441, 41.320603], [2.916335, 2.915372, 24.913881], [2.906, 2.906, 33.112941], [2.906313, 2.907441, 41.320593], [2.898991, 2.959427, -0.029783], [0.00016, -0.0024, 29.009196], [0.0, 0.0, 37.21873], [0.002588, 0.004945, 45.419481], [2.907681, 2.908359, 29.008998], [2.906, 2.906, 37.21873], [2.903027, 2.910944, 45.419474], [2.940842, 5.657284, 26.949386], [2.941757, 5.643362, 35.165835], [2.941061, 5.646024, 43.373145], [5.777521, 2.715984, 26.956985], [5.776243, 2.737362, 35.165835], [5.776708, 2.740007, 43.373194], [2.883457, 0.168695, 22.833697], [2.87076, 0.170063, 31.059483], [2.870243, 0.168638, 39.271624], [2.876588, 0.18498, 47.474622], [0.035568, 3.072927, 31.059018], [0.035757, 3.074638, 39.271624], [0.02892, 3.090996, 47.474585]]}}, "run_times": ["r²SCAN relaxation of a strained layer in the DFT code, 4 runs (20 atoms): 39 to 73 s each on 16 vCPUs (AMD EPYC, Intel Xeon).", "r²SCAN bands and permittivity of a strained layer in the DFT code, 2 runs (20 atoms): 98 to 105 s each on 16 vCPUs (Intel Xeon).", "r²SCAN, HSE06, dielectric-dependent hybrid and spin–orbit levels of a strained layer in the DFT code, 2 runs (20 atoms): 127 to 235 s each on 16 vCPUs (AMD EPYC, Intel Xeon).", "r²SCAN relaxation of the superlattice (120 atoms): 385 s on 16 vCPUs (Intel Xeon)."]}